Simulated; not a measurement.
{"formula": "AgRuH2Cl8", "space_group": "P-1", "property": "refractive index and optical absorption", "method": {"name": "r²SCAN+rVV10 by independent particles, moved to HSE06's gap, without excitons, local fields, phonons or spin–orbit coupling", "program": "dft", "known_error": "We have no test on magnets, and in our tests on 54 other crystals with direct gaps over 1.2 eV, it missed the refractive index measured below the gap by 3% on average."}, "notes": ["The onsets share the error of HSE06's gap. In our one test on a magnet of a 4d or 5d metal HSE06's gap was about 2 eV wider than the measured one, and in 44 magnetic insulators of 3d metals it missed by 0.7 eV on average.", "The remaining notes are on the crystal's structure and ground state.", "Without a U, the gap in r²SCAN+rVV10 of a compound with moments on an open d shell can be several times too narrow.", "r²SCAN+rVV10 can choose the wrong magnetic order, or give one to a crystal that really has none."], "caution": "Some of these results are doubtful; see the notes after them.", "structure": {"cell": {"a": 5.773, "b": 6.067, "c": 7.564, "alpha": 90.17, "beta": 89.15, "gamma": 85.74}, "sites": [["Ag", "1a", 0, 0, 0], ["Ru", "1b", 0, 0, 0.5], ["H", "2i", 0.2606, 0.3242, 0.2006], ["Cl", "2i", 0.231, 0.8161, 0.2851], ["Cl", "2i", 0.2369, 0.8423, 0.7161], ["Cl", "2i", 0.2284, 0.2949, 0.4832], ["Cl", "2i", 0.2738, 0.3193, 0.0262]], "relaxed_in": "r²SCAN+rVV10", "starting_structure": "a calculated one from the Alexandria database"}, "values": {"refractive_index_at_long_wavelengths": 2.67, "electronic_permittivity": 7.16, "refractive_index_at_589_nm": 2.33, "refractive_index_at_589_nm_by_polarisation": {"at 4° from c": 1.84, "nearly perpendicular to the ac plane": 2.52, "at 10° from a": 2.58}, "birefringence_at_long_wavelengths": 0.939, "birefringence_at_589_nm": 0.743, "abbe_number": null, "onset_of_direct_absorption_at_1_per_μm_eV": 1.03, "onset_above_band_gap_eV": 0.27, "onset_of_direct_absorption_at_10_per_μm_eV": 1.07, "direct_absorption_at_589_nm_per_μm": 13, "efficiency_of_an_ideal_solar_cell_0.5_μm_thick_by_direct_absorption_percent": 20.9}, "ground_state": {"method": "r²SCAN+rVV10", "program": "dft", "energy_above_hull_meV_per_atom": 11, "magnetic_order": "antiferromagnetic"}, "notes_on_the_results": {"notes": ["Every transition is moved up by 0.66 eV, which makes the least direct gap 0.91 eV, as in HSE06. The band gap in HSE06 is 0.76 eV, and without phonons nothing is absorbed between the two.", "The transition across r²SCAN+rVV10's least direct gap is forbidden or nearly so: its Kane energy 2|p|²/m is under 0.01 eV. No transition at that point up to 3.0 eV higher has a mean Kane energy of 1 eV.", "Some polarisation reaches 1 per μm at 1.01 eV, and at 1.14 eV all of them do, a spread of 0.13 eV. The first polarisation lies at 10° from c and the last nearly perpendicular to the ac plane, 82° apart.", "Up to 8 eV, the mean ε₂, smoothed by 0.1 eV, has 5 peaks, of which the lowest in energy and the most prominent are 12 at 1.2 eV, 4.0 at 2.2 eV, 3.0 at 4.5 eV and 2.8 at 6.7 eV.", "Light of 589 nm lies above the direct gap, so the index there is the real part of a complex one, which we haven't tested and which can change fast with the wavelength. The mean index doesn't rise from 656 nm to 486, where it is 2.11 and 1.88, so it has no Abbe number.", "Sunlight (AM1.5G) offers 57.2 mA/cm² above the band gap of 0.76 eV, of which a film 500 nm thick on a mirror, with no reflection at its front, absorbs 48.0 by direct transitions. With only the radiative loss of a perfect absorber with that gap, a film's efficiency would be 20.9%. That is as uncertain as the absorption near the edge.", "The shift exceeds the gap that it corrects, so the strength of the absorption near the edge is uncertain. Where that absorption is strong, the index is uncertain too, even at long wavelengths. In a magnet one shift for all transitions is crude, and those within an ion's own shell, which colour many such crystals, are missing. Local fields would lower the index and the absorption most for light polarised perpendicular to its chains.", "The remaining notes are on the crystal's structure and ground state.", "The ground state leaves out spin–orbit coupling, which is strong on Ru, and can change or remove the moments, and with them the order and any gap."]}, "run_times": {"this_property": ["HSE06 single point with band energies, 3 runs (24 atoms, 3×3×3 k-mesh, spin-polarised): from 82 s (bands at 7 k-points) to 97 s (bands at 8 k-points) on 32 vCPUs (Intel Xeon), summing to 4.5 min.", "PBEsol+U single point, 5 runs (24 atoms, 8 k-points, spin-polarised): 23 to 30 s each on 4 vCPUs (Intel Xeon), summing to 2.2 min.", "PBEsol+U search for the lowest filling of the orbitals (24 atoms, 8 k-points, spin-polarised, light settings): 19 s on 4 vCPUs (Intel Xeon).", "r²SCAN+rVV10 single point with independent-particle optics (24 atoms, 180 k-points, 202 bands, k·p interpolation between the k-points, spin-polarised): 7.1 min on 16 vCPUs (Intel Xeon).", "r²SCAN+rVV10 single point with independent-particle optics (24 atoms, 180 k-points, 1 k-point for the optics, 40 empty bands, spin-polarised): 2.1 min on 16 vCPUs (Intel Xeon).", "Together these used 5.1 vCPU-hours."]}}